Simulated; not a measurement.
{"formula": "NbCo5Al4", "space_group": "P4/mmm", "property": "magnetic ordering temperature, exchange couplings and magnons", "method": {"name": "r²SCAN linear response, with a classical Monte Carlo", "program": "The DFT code and UppASD 6.0.2"}, "notes": ["The spins are turned slightly, with all the electrons free to relax, and the energy is mapped on E = −Σ J e·e over pairs of unit vectors, so a positive J favours parallel spins.", "The model leaves out anisotropy, which can hold a collinear order against a small gain.", "The Curie–Weiss temperature is much rougher than an ordering temperature, and can have the wrong sign where couplings compete.", "A coupling's neighbours are the number of such pairs that an atom of its first site has, on average.", "An element's sites are numbered as they come in the structure.", "The remaining notes are on the crystal's structure and ground state.", "r²SCAN puts the magnetic metals Cr, Fe and Co too low in energy beside many of their compounds, so one that has been made can seem unstable, most of all where that element is among its competing phases.", "r²SCAN can give a metal moments that are too large, or that the real one lacks, and can choose the wrong order."], "caution": "Some of these results are doubtful; see the notes after them.", "values": {"neel_temperature_K": null, "mean_field_temperature_K": null, "curie_weiss_temperature_K": -357, "model_keeps_the_order": false, "magnon_bandwidth_meV": null, "mean_spins_with_what_they_induce_μB": {"Co1": 0.3, "Co2": 1.14, "Co3": 0.31}, "chief_couplings": [{"pair": "Co1–Co1", "distance_Å": 2.82, "neighbours": 4, "spins": "opposed", "J_meV": -3.0}, {"pair": "Co2–Co2", "distance_Å": 2.82, "neighbours": 4, "spins": "opposed", "J_meV": -23.8}, {"pair": "Co2–Co2", "distance_Å": 3.55, "neighbours": 1, "spins": "opposed", "J_meV": -16.4}, {"pair": "Co2–Co2", "distance_Å": 3.99, "neighbours": 4, "spins": "parallel", "J_meV": -4.3}, {"pair": "Co3–Co3", "distance_Å": 2.82, "neighbours": 4, "spins": "opposed", "J_meV": -2.0}, {"pair": "Co1–Co3", "distance_Å": 2.85, "neighbours": 2, "spins": "parallel", "J_meV": -7.5}, {"pair": "Co1–Co3", "distance_Å": 4.01, "neighbours": 8, "spins": "opposed", "J_meV": -5.9}, {"pair": "Co2–Co3", "distance_Å": 2.92, "neighbours": 1, "spins": "parallel", "J_meV": 5.0}, {"pair": "Co2–Co3", "distance_Å": 4.06, "neighbours": 4, "spins": "opposed", "J_meV": -5.1}, {"pair": "Co1–Co2", "distance_Å": 5.77, "neighbours": 2, "spins": "parallel", "J_meV": 6.5}]}, "structure": {"cell": {"a": 2.821, "c": 15.091}, "sites": [["Nb", "1a", 0, 0, 0], ["Co", "1d", 0.5, 0.5, 0.5], ["Co", "2h", 0.5, 0.5, 0.1176], ["Co", "2h", 0.5, 0.5, 0.311], ["Al", "2g", 0, 0, 0.2144], ["Al", "2g", 0, 0, 0.405]], "relaxed_in": "r²SCAN", "starting_structure": "a calculated one from the Alexandria database"}, "ground_state": {"method": "r²SCAN", "program": "dft", "energy_above_hull_meV_per_atom": 61, "magnetic_order": "antiferromagnetic"}, "notes_on_the_results": {"notes": ["In this calculation it is a metal.", "All of one atom's couplings add up to: Co1 +40.2, Co2 +150, Co3 +43.0 meV. In such a sum each counts as positive where it favours this order. The model fades them out between 12 and 24 Å, and each sum is of the faded ones, though the chief couplings are given whole. In the model, parallel spins lie 88 meV per spin above this order, with the structure held.", "Cooled in UppASD, the model ends in a spiral or canted state, 3.9 meV per spin below this order. That gain is 8.4% of the cooled state's energy. In that state the Co1–Co3 pairs at 2.85 Å that are parallel in this order have a mean cosine of −0.53, and the Co1–Co3 pairs at 4.90 Å that are parallel in this order have a mean cosine of −0.53.", "In a classical Monte Carlo (UppASD) the cooled state orders at 320 K, against 476 K in mean field. Since that state isn't the collinear order that was calculated, neither of its temperatures is given as a value. Couplings from small turns may not hold so far from the calculated order, so they suggest only that turning some spins would lower it. Moments this small change their size as they turn, which the model leaves out, so the temperatures may be wrong by a factor of two or more.", "The response is on a k-mesh of 392 points, with a smearing of 0.1 eV.", "A metal's distant couplings converge slowly. In our test on 142 metals of up to 16 atoms, by the force theorem, a k-mesh 1.5 times as fine, with the couplings faded out by 36 Å, changed the mean-field temperature by a median 1%. It changed those stiffnesses and magnon speeds that we would give as values by a median 3%, and one in ten by over 14%, and it reversed the order's stability against small turns in 9 of the metals."]}, "run_times": {"this_property": ["r²SCAN single point (20 atoms, 81 k-points, spin-polarised, light settings): 24 s on 4 vCPUs (AMD EPYC).", "r²SCAN single point with exchange couplings (20 atoms, 392 k-points, spin-polarised): 10 min on 16 vCPUs (Intel Xeon).", "UppASD, classical Heisenberg Monte Carlo temperature scan with the model's ground state (10 spins and 12,082 couplings per cell, supercells of some thousands of spins): 16 min on 4 vCPUs (AMD EPYC).", "Together these used 3.8 vCPU-hours."]}}